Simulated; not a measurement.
{"formula": "Mg2Cu3In3", "space_group": "P6_3/mcm", "property": "relaxed structure and formation energy", "method": {"name": "r²SCAN", "program": "dft", "known_error": "On alloys and other crystals with few anions or none in our tests, it missed measured formation enthalpies by 0.05 eV per atom and volumes by 1.5% on average. Its competing phases and elements may have used any of our builds. Put on one zero, their energies agreed within 0.13 meV per atom in nine of ten, but about one magnetic run in fifty ended in another state."}, "notes": ["A learned potential took the relaxation's first steps, and DFT finished it. No distortion of lower symmetry was looked for, except any that an order of spins or orbitals brings, so the crystal may be unstable against one.", "The hull is built from a list of measured and predicted phases of these elements, in the same method. Most of those were relaxed by a learned potential and then loosely by DFT, which in a few left the potential's cell as it was.", "In our tests the cohesive energies of 22 transition metals missed by 0.4 eV per atom on average, and a compound carries its elements' errors in proportion.", "The states at the Fermi level are averaged over about 0.1 eV.", "The formation energy is relative to hcp Mg, fcc Cu and tetragonal In.", "Our list of phases has no other structure of this formula, so none was compared."], "values": {"formation_energy_eV_per_atom": -0.035, "energy_above_hull_meV_per_atom": 88, "cohesive_energy_eV_per_atom": 2.82, "band_gap_eV": 0.0, "states_at_fermi_level_per_eV_per_atom": 0.28, "unenhanced_sommerfeld_coefficient_mJ_per_K2_per_mol_of_atoms": 0.66, "density_g_per_cm3": 6.55, "volume_Å3_per_atom": 18.5, "magnetic_order": "none", "dimensions_of_bonding": 3, "is_polar": false, "nearest_neighbours_Å": {"Cu–In": 2.61, "Mg–Cu": 2.81}, "neighbours": {"Mg": "6 Cu at 2.81 Å, 2 Mg at 2.89 Å and 6 In at 3.18 Å", "Cu": "5 In (2 at 2.61, 1 at 2.68 and 2 at 3.00 Å) and 4 Mg at 2.81 Å", "In": "5 Cu (2 at 2.61, 1 at 2.68 and 2 at 3.00 Å) and 4 Mg at 3.18 Å"}, "shortest_distances_of_other_pairs_Å": {"Cu–Cu": 3.43, "In–In": 3.57}, "lowest_mixture_of_other_formulas": [{"formula": "MgCu2In2", "space_group": "P-3m1", "share_of_atoms": 0.75, "formation_energy_eV_per_atom": -0.12, "structure_is_by_analogy": true}, {"formula": "Mg2Cu3In", "space_group": "P6_3/mmc", "share_of_atoms": 0.15, "formation_energy_eV_per_atom": -0.133, "structure_is_by_analogy": true}, {"formula": "MgIn", "space_group": "P4/mmm", "share_of_atoms": 0.1, "formation_energy_eV_per_atom": -0.136, "structure_is_from": "the Materials Project"}], "energy_above_that_mixture_meV_per_atom": 88}, "structure": {"cell": {"a": 7.696, "c": 5.771}, "sites": [["Mg", "4d", "1/3", "2/3", 0], ["Cu", "6g", 0.3795, 0, 0.25], ["In", "6g", 0.7278, 0, 0.25]], "relaxed_in": "r²SCAN", "before_relaxation": {"source": "a calculated one from the Alexandria database", "space_group": "P6_3/mcm", "cell": {"a": 7.765, "c": 5.87}, "sites": [["Mg", "4d", "1/3", "2/3", 0], ["Cu", "6g", 0.3844, 0, 0.25], ["In", "6g", 0.7337, 0, 0.25]]}}, "notes_on_the_results": {"notes": ["No lower state came from starting with parallel spins."]}, "run_times": {"relaxation_and_ground_state": ["The learned potential PET-MAD, first guess at the structure, which DFT may not use (16 atoms): 10 s on 4 vCPUs (Intel Xeon).", "r²SCAN single point, 5 runs (16 atoms): from 19 s (150 k-points, light settings) to 47 s (441 k-points) on 4 vCPUs (Intel Xeon), summing to 2.7 min.", "r²SCAN relaxation, 2 runs (16 atoms, 5 steps): 13 s (175 k-points) and 36 s (441 k-points) on 16 vCPUs (Intel Xeon).", "r²SCAN single point with band energies (16 atoms, 175 k-points, bands at 96 k-points): 24 s on 16 vCPUs (Intel Xeon).", "Together these used 31 vCPU-minutes."]}}